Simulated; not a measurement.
{"formula": "SbNS", "space_group": "P2_1/c", "property": "Mössbauer parameters", "of": {"nucleus": "121Sb"}, "method": {"name": "r²SCAN+rVV10", "program": "dft", "known_error": "In our tests its isomer shifts missed 16 measured ones by 0.5 mm/s on average, and its quadrupole couplings missed 83 measured ones of various elements, three of them Sb's, by 10% in the median."}, "notes": ["The parameters are for atoms at rest. Velocities are for the γ ray of 37.13 keV. The coupling is eQVzz, for the ground level's tabulated quadrupole moment Q of −543 mb (Stone, IAEA, INDC(NDS)-0833, 2021).", "The isomer shift is against InSb, from the density at the nucleus by a straight line that is fitted to the measured shifts of 16 sites. In our tests that line put InSb itself at +0.47 mm/s, and not at zero. How well it ranks similar crystals hasn't been tested.", "Spin–orbit coupling is left out, which can move the gradients at and beside Sb. In our tests it moved some heavy elements' by next to nothing, and Bi's in Bi₂Se₃ by over half.", "The remaining notes are on the crystal's structure and ground state.", "The gap in r²SCAN+rVV10 is typically 20 to 30% too narrow, by our tests."], "values": {"sites": {"Sb": {"isomer_shift_mm_per_s": -3.61, "quadrupole_coupling_mm_per_s": 13.65, "Vzz_1e21_V_per_m2": -31.1, "asymmetry": 0.64, "Vzz_axis": "at 67° to its shortest bond (to S)"}}}, "structure": {"cell": {"a": 8.523, "b": 5.009, "c": 8.61, "beta": 97.03}, "sites": [["Sb", "4e", 0.0964, 0.1656, 0.4107], ["N", "4e", 0.4971, 0.1062, 0.0142], ["S", "4e", 0.1563, 0.6841, 0.7217]], "relaxed_in": "r²SCAN+rVV10", "starting_structure": "a calculated one from the Alexandria database"}, "ground_state": {"method": "r²SCAN+rVV10", "program": "dft", "energy_above_hull_meV_per_atom": 90, "magnetic_order": "none"}, "notes_on_the_results": {"notes": ["By Löwdin's projections, Sb's valence shell holds 1.81 s and 2.68 p electrons, of which the p orbital along the axis of Vzz holds 1.12 electrons, and the two across it 0.78 each on average. These counts move charge from anions to cations, so they compare only between sites with like neighbours, and to about 0.03 electron. In our tests such counts followed large changes of a gradient, but not always those of about 10%. In a few test crystals an s electron was worth about −19 mm/s of shift, and a p electron +1."]}, "run_times": {"this_property": ["r²SCAN+rVV10 single point with electric field gradients (12 atoms, 120 k-points): 10 s on 16 vCPUs (AMD EPYC).", "r²SCAN+rVV10 single point (12 atoms, 120 k-points): 14 s on 16 vCPUs (AMD EPYC).", "Together these used 6.4 vCPU-minutes."]}}